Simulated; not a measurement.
{"formula": "Sc8C4N", "space_group": "R-3m", "property": "dilute substitutional solute", "of": {"solute": "Ge"}, "method": {"name": "r²SCAN supercell, relaxed in a fixed cell and corrected for its strain", "program": "dft", "known_error": "In pure non-magnetic metals, plain r²SCAN missed 22 measured heats of solution by 0.13 eV on average and up to 0.5, 32 changes of volume by 0.6 Å³ and up to 3.8, with transition metals' the worst, and 18 bindings with a vacancy by 0.07 eV and up to 0.2, and all three heats at saturation were 0.3 to 0.7 eV too high; no compound was checked; no magnet was checked in this functional."}, "notes": ["One atom of Ge took the place of one of N or C or Sc in a ferromagnetic supercell of 52 atoms that repeats every 9.4 Å, and the atoms were relaxed in the fixed cell. Each of five unlike sites was calculated.", "An element's sites are numbered in the order in which the structure lists them.", "The remaining notes are on the crystal's structure and ground state.", "r²SCAN can give a metal moments that are too large, or that the real one lacks, and can choose the wrong order."], "values": {"replaces": "N", "heat_of_solution_from_its_element_eV": -0.6, "chemical_potential_of_the_replaced_atom_for_that_heat_from_its_element_eV": -4.0, "heat_of_solution_at_saturation_eV": 1.56, "change_of_volume_Å3_per_solute_atom": 24.1}, "structure": {"cell": {"a": 6.624, "c": 16.251}, "sites": [["Sc", "6c", 0, 0, 0.2607], ["Sc", "18h", 0.1608, 0.8392, 0.589], ["C", "3a", 0, 0, 0], ["C", "9e", 0.5, 0, 0], ["N", "3b", 0, 0, 0.5]], "relaxed_in": "r²SCAN", "starting_structure": "a calculated one from the Alexandria database"}, "ground_state": {"method": "r²SCAN", "program": "dft", "energy_above_hull_meV_per_atom": 36, "magnetic_order": "ferromagnetic", "kind_of_order_is_decided_in_this_method": false}, "notes_on_the_results": {"notes": ["Its heat of solution on N is −0.60 eV, counted from Ge (space group Fd-3m), so dissolving it gives off heat. By these energies the host lies above a mixture of other phases, and so can't grow in equilibrium. The conditions that those would set stand in for its growth, with a chemical potential, counted from the element at 0 K, of −4.00 eV for N. The heat would be −0.43 eV on C1, 0.64 eV on Sc1, 1.29 eV on C2 and 1.92 eV on Sc2. At saturation the heat on N is 1.56 eV, with chemical potentials, counted from the elements at 0 K, of −2.16 eV for Ge and −4.00 eV for N, in equilibrium with solid Sc₂C (structure by analogy), solid ScN from the Materials Project and solid Sc₃GeC (structure by analogy). That heat depends on how stable solid Sc₂C and solid Sc₃GeC really are, for which only a predicted structure was used. The higher the heat at saturation, the less dissolves. The host lies 36 meV per atom above its competing phases of other formulas, and is taken as level with them for the chemical potentials, which is a convention: setting them by the host and some of those phases could move a heat by many times that much.", "With the Ge on N, relaxing moves the nearest atoms: 6 Sc by 0.20 Å outwards. The Ge stays on the site, and as nearest neighbours has 6 Sc at 2.55 Å. By the cell's stress and the host's bulk modulus, each atom of Ge would swell the crystal by 24.1 Å³, or 152% of a mean atom's volume. For the fixed cell's strain, 0.19 eV has been taken off its energy there. For a large misfit, larger cells changed the heats by up to 0.2 eV in our three tests, and may change them by more. The Ge has next to no moment. It changes the crystal's net moment by +0.77 μB.", "On C1 the Ge would change the volume by +19.6 Å³, and has 6 Sc at 2.57 Å. On Sc1 it would change the volume by −7.3 Å³, and has 3 C at 2.11 Å. On C2 it would change the volume by +14.1 Å³, and has 6 Sc at 2.50 to 2.53 Å. On Sc2 it would change the volume by −3.7 Å³, and has 3 C at 2.01 to 2.12 Å, 3 Sc at 2.91 to 2.94 Å and 1 N at 3.08 Å.", "No site between the atoms was calculated. Each cell was relaxed again after the Ge had been pushed 0.3 Å off its place, so that no symmetry could hold it. That gained no more than 0.02 eV. A lower form may still have been missed. Zero-point motion and the entropy of vibrations are left out."]}, "run_times": {"this_property": ["Choice of a supercell: 2 s on 16 vCPUs (Intel Xeon).", "r²SCAN single point (13 atoms, 784 k-points, spin-polarised): 79 s on 4 vCPUs (Intel Xeon Platinum 8375C).", "r²SCAN single point, 7 runs (spin-polarised): from 14 s (13 atoms, 784 k-points) to 17 min (52 atoms, 196 k-points) on 16 vCPUs, summing to 45 min.", "r²SCAN relaxation in a fixed cell, 15 runs (52 atoms, 3×3×3 k-mesh, spin-polarised): from 41 s (4 steps) to 7.6 min (7 steps) on 16 vCPUs, summing to 46 min.", "Together these used 24 vCPU-hours.", "Its runs, timed or not, include those on the perfect crystal, but not any shared ones behind its elements' energies and its competing phases."]}}